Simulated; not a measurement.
{"formula": "NiSi", "space_group": "P2_13", "property": "shifts of the vibrations at Γ with pressure", "method": {"name": "harmonic modes at Γ, from force constants by perturbation theory in r²SCAN, in cells with 2% less and more volume, with the shape and atoms relaxed", "program": "The DFT code, with our own scripts for the modes and their slopes", "known_error": "In our only test on a metal, Sb, the slope was nearly twice the measured one, while in 14 insulators without moments, half of 62 measured slopes, all under 10 cm⁻¹ per GPa, were met within 0.4."}, "notes": ["A Grüneisen parameter is −d ln ν/d ln V, and a slope is that times the frequency over the bulk modulus, both at zero pressure and 0 K.", "In our tests, two codes' Grüneisen parameters differed by up to 0.15 for lines above 170 cm⁻¹, and mostly by up to 0.4 for those from 90 to 150, and none under 90 was compared. For a line near 90 cm⁻¹ that pressure softens fast, they were −5.9 and −4.4.", "In our tests on 20 non-magnetic metals in r²SCAN, 1.5 times the k-points along each axis changed the highest line's Grüneisen parameter by 3% or less in 18, and by 10 and 14% in the other two.", "The k-points can move a metal's low modes far: in our tests a denser mesh raised one by half in one metal, and made a large imaginary one real in another.", "The remaining notes are on the crystal's structure and ground state.", "The measured crystal that matches it was made under high pressure, and may be only metastable at normal pressure.", "A real form can lie above another if it is made at high pressure or temperature. DFT can also misrank two forms, as r²SCAN puts rutile above anatase, and hcp Co above bcc."], "caution": "Some of these results are doubtful; see the notes after them.", "structure": {"cell": {"a": 4.464}, "sites": [["Ni", "4a", 0.1013, 0.1013, 0.1013], ["Si", "4a", 0.4031, 0.4031, 0.4031]], "relaxed_in": "r²SCAN", "starting_structure": "a measured one from the Crystallography Open Database"}, "values": {"highest_mode_slope_cm-1_per_GPa": 3.7, "highest_mode_gruneisen_parameter": 1.95, "least_gruneisen_parameter_of_modes_from_50_cm-1": 1.7, "modes": [{"frequency_cm-1": 122, "symmetry": "E", "allowed_in": "Raman", "gruneisen_parameter": 1.9, "slope_cm-1_per_GPa": 1.1, "kinetic_energy_and_motion": "Ni 86%"}, {"frequency_cm-1": 153, "symmetry": "T", "allowed_in": "Raman and infrared", "gruneisen_parameter": 1.7, "slope_cm-1_per_GPa": 1.3, "kinetic_energy_and_motion": "Ni 78%, Si 22%"}, {"frequency_cm-1": 161, "symmetry": "A", "allowed_in": "Raman", "gruneisen_parameter": 3.7, "slope_cm-1_per_GPa": 2.9, "kinetic_energy_and_motion": "Ni 99%"}, {"frequency_cm-1": 187, "symmetry": "T", "allowed_in": "Raman and infrared", "gruneisen_parameter": 1.94, "slope_cm-1_per_GPa": 1.8, "kinetic_energy_and_motion": "Ni 88%"}, {"frequency_cm-1": 282, "symmetry": "T", "allowed_in": "Raman and infrared", "gruneisen_parameter": 2.42, "slope_cm-1_per_GPa": 3.4, "kinetic_energy_and_motion": "Si 69%, Ni 31%; stretches Ni–Si"}, {"frequency_cm-1": 284, "symmetry": "E", "allowed_in": "Raman", "gruneisen_parameter": 2.28, "slope_cm-1_per_GPa": 3.2, "kinetic_energy_and_motion": "Si 86%; stretches Ni–Si"}, {"frequency_cm-1": 318, "symmetry": "T", "allowed_in": "Raman and infrared", "gruneisen_parameter": 2.49, "slope_cm-1_per_GPa": 3.9, "kinetic_energy_and_motion": "Si 81%, Ni 19%; stretches Ni–Si"}, {"frequency_cm-1": 334, "symmetry": "A", "allowed_in": "Raman", "gruneisen_parameter": 1.72, "slope_cm-1_per_GPa": 2.8, "kinetic_energy_and_motion": "Si 99%; stretches Ni–Si"}, {"frequency_cm-1": 389, "symmetry": "T", "allowed_in": "Raman and infrared", "gruneisen_parameter": 1.95, "slope_cm-1_per_GPa": 3.7, "kinetic_energy_and_motion": "Si 85%; stretches Ni–Si"}], "bulk_modulus_GPa": 203}, "measured": ["Measured: bulk modulus 161 GPa (powder, diamond anvil cell XRD at room temperature)."], "ground_state": {"method": "r²SCAN", "program": "dft", "energy_above_hull_meV_per_atom": 108, "magnetic_order": "none"}, "notes_on_the_results": {"notes": ["If it's really a metal, free electrons largely hide the infrared lines.", "A separate calculation of its harmonic spectrum, by frozen waves, found no imaginary mode at its own wavevectors.", "The remaining notes are on the crystal's structure and ground state.", "The crystal lies 108 meV per atom above another structure of this formula, a measured one (COD 2300558) in space group Pnma."]}, "run_times": {"this_property": ["r²SCAN relaxation in a fixed cell, 3 runs (8 atoms, 1,024 k-points): from 7 s (1 step) to 10 s (4 steps) on 16 vCPUs (AMD EPYC), summing to 27 s.", "r²SCAN DFPT Γ-point phonons with their ground state, 3 runs (8 atoms, 1,024 k-points): 4.6 to 4.9 min each on 16 vCPUs (AMD EPYC), summing to 14 min.", "Together these used 3.9 vCPU-hours."]}}